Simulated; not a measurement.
{"reaction": "Si(allyl)Me3 → SiMe3 + allyl", "what": "Loss of allyl from (allyl)trimethylsilane as a radical, in the gas", "ligands": {"allyl": "allyl", "Me": "methyl"}, "about": "Each species is calculated as one uncharged molecule in vacuum, in its lowest form found, whatever its form in a real solid, liquid or vapour. Molecules are chosen to fill series, and some have never been made.", "series": ["Loss of allyl from M(allyl)Me3 as a radical, in the gas", "Loss of X from SiMe3X as a radical, in the gas", "Loss of allyl from Si(allyl)Z3 as a radical, in the gas"], "method": {"program": "The DFT code, in Gaussian basis sets, with all electrons and scalar relativity (X2C).", "structures": "Shapes, conformers and spins were searched with the learned potential OrbMol-v2. The lowest few of each spin were then relaxed in PBE0-D3(BJ), which also gave the harmonic vibrations. That used x2c-TZVPPall on C and H, and the energies' basis on other atoms.", "energies": "Single points on those structures, each with a search for lower electronic states, in x2c-TZVPPall (quadruple zeta from K on) with added diffuse functions, and with no counterpoise correction. Open shells are unrestricted, and so is a singlet where that lowers it. Each species has the spin that is lowest in ωB97M-V, which is the main method. ωB97M(2) is a double hybrid.", "CCSD(T)": "On restricted Hartree–Fock orbitals, in x2c-TZVPPall, plus MP2's change on going to x2c-QZVPPall with added diffuse functions. Hf to Hg instead have cc-pwCVTZ-PP and cc-pwCVQZ-PP, with core potentials. The valence is correlated, with any shells just under it, and the rest is frozen. It isn't extrapolated to a complete basis. Where CCSD(T)'s reference wasn't Hartree–Fock's lowest determinant, both runs of MP2 kept that reference, by maximum overlap. ", "thermal_terms": "An ideal gas at 1 bar, of rigid rotors with PBE0-D3(BJ)'s unscaled harmonic vibrations. The entropy of modes under about 100 cm⁻¹ is damped by Grimme's formula. Only one conformer counts, so entropies and free energies of floppy molecules are rough. All the methods share these terms, and the spin–orbit shift.", "charges_and_bond_orders": "Intrinsic charges and spin populations come from the DFT code's own form of intrinsic atomic orbitals, and bond orders are Wiberg–Mayer indices in similar orbitals.", "spin_orbit_coupling": "Only degenerate radicals' first-order lowering is counted, from their PBE0 orbitals, or for a free atom from the DFT code's built-in PBE atom."}, "check_against_measurements": "This reaction counts as unchecked, as the check had too few cases like it. On 36 measured main-group bond enthalpies (nearly all to H, halogens or alkyls, and none of them to Ga or In), ωB97M-V is off by a mean of 10 kJ/mol (3.1%), and passes the marks that were set beforehand.", "check_of_the_search": "Of 139 random reactions that were searched again, with 2.5 times the effort and other random starts, 0 of 263 species and 2 of 32 saddles came out over 4 kJ/mol lower. The largest fall in a barrier was 41 kJ/mol (13%). The reaction enthalpies moved by a mean of 0.1 kJ/mol (0.04%). That leaves out 1 whose repeat hadn't ended.", "doubts": ["Some of these results are doubtful; see the notes after them."], "products_less_reactants": {"enthalpy_at_298_K_kJ_per_mol": {"ωB97M-V": 327.1, "PBE0-D3(BJ)": 301.3, "r²SCAN-D4": 282.5, "ωB97M(2)": 327.1, "CCSD(T)": 319.2}, "agreement": "The 5 values agree on its sign. They span 45 kJ/mol, or 14% of ωB97M-V's.", "its_parts_kJ_per_mol": {"ωB97M-V electronic energy": 339.5, "spin–orbit shift": 0.0, "PBE0-D3(BJ) zero-point energy": -14.3, "heating to 298 K": 1.9}, "PBE0-D3(BJ)_entropy_at_298_K_J_per_mol_K": 167, "ωB97M-V_Gibbs_energy_at_1_bar_kJ_per_mol": {"298 K": 277, "500 K": 242, "700 K": 207}, "D3(BJ)_dispersion's_part_of_PBE0's_value_kJ_per_mol": 13.9}, "the_broken_bond_in_PBE0-D3(BJ)": {"ligand": "allyl", "binds": "by 1 of its 3 possible donor atoms", "distances_Å": {"Si–C": [1.896, 2.819, 3.737]}, "sum_of_those_bonds'_orders": 0.87, "relaxed_force_constant_N_per_m": 257, "ligand's_intrinsic_charge_e": -0.31, "ligand's_Bader_charge_e": -0.71, "electronic_energy_to_part_the_unrelaxed_fragments_kJ_per_mol": 379, "their_relaxation_afterwards_kJ_per_mol": {"the rest": 0, "the ligand": -65}}, "ceilings_on_the_rate": {"method": "A rough ceiling, as no path was searched: the equilibrium constant, times the rate at which the two products would rejoin if every collision of hard spheres 5 Å across did so, and at most kT/h. A barrier to rejoining, a change of spin or the need to line up makes the real rate lower, perhaps by powers of ten. It's the forward rate alone, in the high-pressure limit, so a small molecule at a reactor's pressure can be far slower, and a surface far faster. The rates aren't checked against measurements, and an error of 10 kJ/mol changes one 8-fold at 300 °C. The methods share their entropies, whose error can be tenfold too, and isn't in the spread.", "200 °C": {"log10_of_the_rate_per_s": {"ωB97M-V": -17.4, "PBE0-D3(BJ)": -14.5, "r²SCAN-D4": -12.5, "ωB97M(2)": -17.4, "CCSD(T)": -16.5}, "spread_across_methods_in_powers_of_ten": 4.9, "in_ωB97M-V": {"set_by": "the products' parting", "ΔH_kJ_per_mol": 326, "log10_of_the_prefactor_of_exp(−ΔH/RT)_per_s": 18.6}}, "300 °C": {"log10_of_the_rate_per_s": {"ωB97M-V": -11.1, "PBE0-D3(BJ)": -8.7, "r²SCAN-D4": -7.0, "ωB97M(2)": -11.1, "CCSD(T)": -10.4}, "spread_across_methods_in_powers_of_ten": 4.1, "in_ωB97M-V": {"set_by": "the products' parting", "ΔH_kJ_per_mol": 325, "log10_of_the_prefactor_of_exp(−ΔH/RT)_per_s": 18.6}}, "400 °C": {"log10_of_the_rate_per_s": {"ωB97M-V": -6.6, "PBE0-D3(BJ)": -4.6, "r²SCAN-D4": -3.2, "ωB97M(2)": -6.6, "CCSD(T)": -6.0}, "spread_across_methods_in_powers_of_ten": 3.5, "in_ωB97M-V": {"set_by": "the products' parting", "ΔH_kJ_per_mol": 324, "log10_of_the_prefactor_of_exp(−ΔH/RT)_per_s": 18.5}}}, "species": [{"species": "Si(allyl)Me3", "name": "(allyl)trimethylsilane", "formula": "C6H14Si", "spin": "singlet", "starts_relaxed": {"by the learned potential": 32, "by DFT, until clearly higher": 1}, "in_PBE0-D3(BJ)": {"bonds_to_the_centre": [{"ligand": "allyl", "count": 1, "binds": "by 1 of its 3 possible donor atoms", "distances_Å": {"Si–C": [1.896, 2.819, 3.737]}, "sum_of_those_bonds'_orders": 0.87, "relaxed_force_constant_N_per_m": 257, "ligand's_intrinsic_charge_e": -0.31}, {"ligand": "Me", "count": 3, "distances_Å": {"Si–C": 1.874}, "bond_order": 0.89, "relaxed_force_constant_N_per_m": 284, "ligand's_intrinsic_charge_e": -0.29}], "angles_degrees": {"C–Si–C": [110], "C–Si–allyl": [108, 109]}, "centre's_charge_e": {"intrinsic": 1.19, "Bader": 2.83}, "dipole_moment_D": 0.72, "highest_filled_level_eV": -6.84, "orbital_gap_eV": 6.59, "zero_point_energy_kJ_per_mol": 475.6, "entropy_at_298_K_J_per_mol_K": 428, "strongest_harmonic_infrared_bands_[cm⁻¹,km/mol]": [[857, 86], [870, 220], [928, 56], [1271, 87], [3128, 60]], "atoms_Å": "Si 0.000 0.000 0.000; C -1.399 -1.108 -0.639; C -1.210 -1.494 -2.061; C -0.775 -2.672 -2.496; H -1.444 -1.994 0.001; H -2.340 -0.562 -0.508; H -1.415 -0.719 -2.796; H -0.629 -2.866 -3.551; H -0.555 -3.482 -1.809; C 0.174 1.493 -1.119; H 0.441 1.194 -2.135; H 0.956 2.163 -0.754; H -0.756 2.063 -1.169; C 1.592 -0.982 0.008; H 2.436 -0.363 0.320; H 1.809 -1.374 -0.988; H 1.528 -1.830 0.694; C -0.427 0.554 1.739; H -0.557 -0.303 2.405; H -1.354 1.132 1.753; H 0.364 1.182 2.155"}}, {"species": "SiMe3", "name": "trimethylsilicon", "formula": "C3H9Si", "spin": "doublet", "⟨S²⟩_in_ωB97M-V": 0.751, "starts_relaxed": {"by the learned potential": 16, "by DFT, until clearly higher": 1}, "in_PBE0-D3(BJ)": {"bonds_to_the_centre": [{"ligand": "Me", "count": 3, "distances_Å": {"Si–C": 1.879}, "bond_order": 0.93, "relaxed_force_constant_N_per_m": 273, "ligand's_intrinsic_charge_e": -0.28}], "angles_degrees": {"C–Si–C": [110]}, "centre's_charge_e": {"intrinsic": 0.85, "Bader": 2.1}, "centre's_intrinsic_spin_population": 0.89, "dipole_moment_D": 0.73, "highest_filled_level_eV": -5.2, "orbital_gap_eV": 3.71, "zero_point_energy_kJ_per_mol": 287.4, "entropy_at_298_K_J_per_mol_K": 337, "strongest_harmonic_infrared_bands_[cm⁻¹,km/mol]": [[725, 30], [860, 192], [1261, 46], [3029, 30], [3112, 22]], "atoms_Å": "Si 0.000 0.000 0.000; C 0.054 0.152 1.872; H -0.564 -0.611 2.349; H 1.072 0.048 2.250; H -0.323 1.133 2.182; C 1.090 1.308 -0.794; H 0.731 2.309 -0.529; H 1.080 1.225 -1.882; H 2.124 1.222 -0.457; C -1.767 0.159 -0.618; H -2.412 -0.603 -0.177; H -2.173 1.140 -0.350; H -1.819 0.059 -1.704"}}, {"species": "allyl", "name": "allyl radical", "formula": "C3H5", "smiles": "[CH2]C=C", "spin": "doublet", "⟨S²⟩_in_ωB97M-V": 0.783}], "notes_on_the_results": {"doubts": ["The DFT code warned of allyl in CCSD(T) (reference not lowest), so that method's value is less sure."]}, "run_times": ["search over shapes, conformers and spins, with the learned potential OrbMol-v2, 3 runs (8 to 21 atoms): 18 to 87 s each on 4 vCPUs (AMD EPYC).", "PBE0-D3(BJ) relaxations and vibrations, in the DFT code (21 atoms): 93 s on 8 vCPUs (AMD EPYC).", "single points in four functionals, with PBE0's charges and bond orders, in the DFT code (21 atoms): 88 s on 8 vCPUs (AMD EPYC).", "PBE0-D3(BJ) relaxations and vibrations, in the DFT code, 2 runs (8 to 13 atoms): 30 to 36 s each on 4 vCPUs (AMD EPYC).", "single points in four functionals, with PBE0's charges and bond orders, in the DFT code, 2 runs (8 to 13 atoms): 14 to 47 s each on 4 vCPUs (AMD EPYC).", "CCSD(T) in a triple-zeta basis, and MP2 in a quadruple-zeta one, in the DFT code, 2 runs (13 to 21 atoms): 43 to 314 s each on 16 vCPUs (AMD EPYC).", "CCSD(T) in a triple-zeta basis, and MP2 in a quadruple-zeta one, in the DFT code, 2 runs (8 atoms): 27 to 34 s each on 8 vCPUs (AMD EPYC).", "PBE0-D3(BJ) single points of the two unrelaxed fragments, in the DFT code (13 atoms): 8 s on 4 vCPUs (AMD EPYC)."]}